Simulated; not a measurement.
{"formula": "Nb4FeSi", "space_group": "P4/mcc", "property": "surface energy and work function", "of": {"face": "(1 0 0)", "termination": "half a plane of Si, with Nb at 1.03 Å beneath it as cut"}, "method": {"name": "r²SCAN on a slab", "program": "dft", "known_error": "In our r²SCAN tests on four faces of Fe and Ni, work functions were 0.25 to 1.0 eV too low, and Fe's mean surface energy matched measurement; other magnets' are untested."}, "notes": ["The slab was started in the crystal's magnetic order, and no other was tried at the face.", "The surface stress is rough: in our test on one face of a metal, it went from 0.8 to 1.9 N/m with the mesh and the thickness.", "The moments are sizes, for each element's outermost atoms, however deep those lie. Each is within a sphere whose radius is about 0.4 of its atom's shortest bond, so a change in that bond at the face changes the value by that alone.", "The cut leaves half of one plane on each side, and a face that ends in a whole plane can have very different values.", "The cut breaks 32.2 Nb–Nb (2.83 to 3.37 Å) and 25.7 Nb–Si (2.69 Å) bonds per nm², for the two new faces together.", "The slab is bare and stoichiometric. A learned potential (PET-OMat) chose its cut and starting positions, from which r²SCAN relaxed it. A reconstruction may have been missed, and no other thickness was tried.", "The remaining notes are on the crystal's structure and ground state.", "A real form can lie above another if it is made at high pressure or temperature. DFT can also misrank two forms, as r²SCAN puts rutile above anatase, and hcp Co above bcc.", "r²SCAN puts the magnetic metals Cr, Fe and Co too low in energy beside many of their compounds, so one that has been made can seem unstable, most of all where that element is among its competing phases.", "r²SCAN can give a metal moments that are too large, or that the real one lacks, and can choose the wrong order."], "structure": {"cell": {"a": 6.244, "c": 4.981}, "sites": [["Nb", "8m", 0.1557, 0.3354, 0], ["Fe", "2a", 0, 0, 0.25], ["Si", "2c", 0.5, 0.5, 0.25]], "relaxed_in": "r²SCAN", "starting_structure": "a calculated one from the Materials Project", "slab": {"atoms": 48, "thickness_A": 12.5, "surface_cell": {"a": 4.98, "b": 12.49, "gamma": 90.0}}}, "values": {"surface_energy_J_per_m2": 2.65, "work_function_eV": 4.16, "tensile_surface_stress_averaged_over_directions_N_per_m": 1.1, "outer_atoms_move_out_from_slab_middle_A": {"Si": -0.13}, "moment_within_spheres_of_topmost_atoms_μB": {"Fe": 1.55}, "their_moment_within_spheres_in_the_crystal_μB": {"Fe": 1.86}}, "ground_state": {"method": "r²SCAN", "program": "dft", "energy_above_hull_meV_per_atom": 79, "magnetic_order": "antiferromagnetic"}, "notes_on_the_results": {"notes": ["Another cut of this face gives 2.67 J/m², as the mean of its two sides.", "The remaining notes are on the crystal's structure and ground state.", "Another structure of this formula, one from Alexandria in space group I422, lies 61 meV per atom below the crystal."]}, "run_times": {"this_property": ["The learned potential PET-OMat, first guess at the structure, which DFT may not use (24 atoms): 8 s on 4 vCPUs (AMD EPYC).", "The learned potential PET-OMat, screening and relaxations of candidate slabs, 3 runs (at most 96 atoms): from 43 s (1 face) to 4.4 min (9 faces) on 16 vCPUs (AMD EPYC), summing to 6.1 min.", "r²SCAN relaxation in a fixed cell, 5 runs (spin-polarised, cell with vacuum): from 88 s (48 atoms, 24 k-points, 6 steps) to 32 min (72 atoms, 25 k-points, 9 steps) on 16 vCPUs, summing to 43 min.", "r²SCAN single point, 8 runs (spin-polarised): from 42 s (24 atoms, 686 k-points) to 10 min (72 atoms, 49 k-points, cell with vacuum) on 16 vCPUs (AMD EPYC), summing to 30 min.", "Together these used 21 vCPU-hours.", "These runs were for 5 cuts of its faces together."]}}